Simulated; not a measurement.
{"formula": "Tm(SeO3)F", "space_group": "P2_1/c", "property": "lattice thermal conductivity", "of": {"temperature_K": 600}, "method": {"name": "the phonons' Boltzmann equation with three-phonon, four-phonon and isotope scattering, and wave-like tunnelling between branches, on forces from r²SCAN", "program": "Our DFT code, phono3py 4.13 and FourPhonon 1.3, with our own scripts for the force constants", "known_error": "In our test of r²SCAN near 300 K on 7 crystals with such strongly damped phonons, it was typically a factor of 1.4 from the measured value, and mostly too low."}, "notes": ["The crystal is taken as perfectly ordered, and any mixing of its elements on one kind of site, as in a solid solution, would usually lower the conductivity, and greatly if their masses differ widely.", "The conductivity is a mean over directions, for the perfect lattice as it is at 0 K, whether or not that survives to this temperature.", "The force constants were fitted to the forces in 70 randomly displaced supercells, with Born charges found by perturbation theory in our DFT code with r²SCAN.", "The strongest bonds set the cubic forces' share, which says little of a loosely held atom.", "The carriers' medians are weighted by the heat that each mode carries, and that of the free path needn't be the product of the other two. These medians follow whichever modes still carry the heat, so more scattering can raise them.", "Branches are counted from the lowest at each wavevector.", "The phonons' mesh has 245 wavevectors, and a listed mode's share of the heat is that of all its equivalent wavevectors together. The modes nearest Γ also stand for the longer waves that the mesh misses, so their shares, and those of the lowest frequencies, depend on the mesh.", "Tunnelling between branches is in the conductivity, and is left out of the shares of the heat and of the medians.", "The 4f levels of Tm, which scatter phonons and hold heat in a real crystal, are left out.", "Wavevectors q are in the reciprocal axes of the conventional cell.", "Our tests of these vibrations against measurement had no crystal with a partly filled 4f shell in the core.", "The remaining notes are on the crystal's structure and ground state.", "Tm is calculated as trivalent, with its 4f electrons held in the core, so their moment and levels are left out. Its PAW file is pslibrary's, regenerated with an added f projector that was set by agreement with VASP.", "Tm's empty 4f level may really lie below the conduction band, and narrow the gap.", "The gap in r²SCAN is usually too narrow, unless a real 4f level lies inside it."], "caution": "Some of these results are doubtful; see the notes after them.", "structure": {"cell": {"a": 6.498, "b": 6.839, "c": 7.062, "beta": 98.35}, "sites": [["Tm", "4e", 0.1368, 0.1415, 0.3249], ["Se", "4e", 0.3534, 0.6193, 0.2902], ["O", "4e", 0.1744, 0.0306, 0.6481], ["O", "4e", 0.1775, 0.6919, 0.7793], ["O", "4e", 0.4814, 0.185, 0.3612], ["F", "4e", 0.162, 0.1194, 0.0258]], "relaxed_in": "r²SCAN", "starting_structure": "a calculated one from the Materials Project"}, "values": {"conductivity_W_per_m_K": 1.6, "conductivity_by_axis_W_per_m_K": {"a": 2.0, "b": 1.5, "c": 1.5}, "principal_conductivities_W_per_m_K": [1.4, 1.5, 2.0], "isotopically_pure_conductivity_W_per_m_K": 1.6, "conductivity_in_100_nm_grains_W_per_m_K": 1.4, "conductivity_by_axis_within_one_100_nm_grain_W_per_m_K": {"a": 1.7, "b": 1.3, "c": 1.3}, "frequency_below_which_heat_is_carried_in_100_nm_grains_cm-1": {"50%": 54, "90%": 338}, "percent_of_heat_by_the_lowest_three_branches_in_100_nm_grains": 65, "lattice_thermal_diffusivity_mm2_per_s": 0.54, "isochoric_heat_capacity_MJ_per_m3_K": 2.98, "heat_carriers": {"median_free_path_nm": 9.9, "median_speed_km_per_s": 2.3, "median_lifetime_ps": 3.5, "percent_of_heat_capacity_that_carries_half_the_heat": 0.61}, "frequency_below_which_heat_is_carried_cm-1": {"50%": 51, "90%": 251}, "percent_of_heat_by_frequency_cm-1": {"0 to 50": 48, "50 to 100": 31, "100 to 150": 7, "150 to 200": 2, "200 to 250": 2, "250 to 300": 1, "300 to 350": 1, "350 to 400": 1, "400 to 450": 1, "450 to 500": 2, "over 500": 5}, "percent_of_heat_by_branch": {"1": 27, "2": 21, "3": 22, "4": 3, "5": 3, "6": 1, "7 to 72": 23}, "modes_that_carry_the_most_heat": [{"branch": 3, "at": "q = (1/7, 0, 0)", "equivalent_wavevectors": 2, "frequency_cm-1": 41, "speed_km_per_s": 5.2, "lifetime_ps": 10, "percent_of_heat": 4.2}, {"branch": 3, "at": "q = (1/7, 1/7, 0)", "equivalent_wavevectors": 4, "frequency_cm-1": 47, "speed_km_per_s": 4.6, "lifetime_ps": 6.3, "percent_of_heat": 3.5}, {"branch": 1, "at": "q = (0, 1/7, 0)", "equivalent_wavevectors": 2, "frequency_cm-1": 18, "speed_km_per_s": 2.5, "lifetime_ps": 33, "percent_of_heat": 3.0}, {"branch": 1, "at": "q = (1/7, 0, 0)", "equivalent_wavevectors": 2, "frequency_cm-1": 17, "speed_km_per_s": 2.3, "lifetime_ps": 37, "percent_of_heat": 2.9}, {"branch": 1, "at": "q = (0, 0, 1/5)", "equivalent_wavevectors": 2, "frequency_cm-1": 21, "speed_km_per_s": 2.1, "lifetime_ps": 28, "percent_of_heat": 2.6}, {"branch": 2, "at": "q = (1/7, 0, 0)", "equivalent_wavevectors": 2, "frequency_cm-1": 20, "speed_km_per_s": 2.6, "lifetime_ps": 25, "percent_of_heat": 2.6}, {"branch": 1, "at": "q = (0, 1/7, 1/5)", "equivalent_wavevectors": 4, "frequency_cm-1": 27, "speed_km_per_s": 2.2, "lifetime_ps": 16, "percent_of_heat": 2.5}, {"branch": 3, "at": "q = (1/7, 0, −1/5)", "equivalent_wavevectors": 2, "frequency_cm-1": 53, "speed_km_per_s": 4.5, "lifetime_ps": 5.9, "percent_of_heat": 2.1}], "heat_capacity_weighted_anharmonic_linewidth_percent_of_frequency": 4.9, "cubic_forces_at_classical_thermal_displacements_percent_of_harmonic": 21, "four_phonon_percent_of_heat_carrying_phonons_scattering": 13, "tunnelling_percent_of_conductivity": 27}, "ground_state": {"method": "r²SCAN", "program": "our DFT code", "energy_above_hull_meV_per_atom": 0, "magnetic_order_without_4f_moments": "none"}, "notes_on_the_results": {"notes": ["The direction of the lowest principal value lies 16° from the normal to a and b.", "The conductivity would be 11% higher without four-phonon scattering, and unchanged in the relaxation-time approximation.", "Our own correction for the longest sound waves, which phono3py's mesh samples poorly, gives 12% of the conductivity.", "The grains' walls are taken to scatter every phonon. The conductivity in grains includes 0.44 W/(m K) of tunnelling, which was calculated again with the walls' scattering added to the modes' widths. The values by axis within one grain include tunnelling.", "Tunnelling isn't calculated again for the mean values without four-phonon scattering and with one isotope of each element, but is held at 0.44 W/(m K).", "By the fitted force constants, the lowest optical mode at Γ is 63 cm⁻¹, moving the atoms mostly along a, with 57% of its kinetic energy on Tm, 29% on Se and 12% on O; and the lowest mode of the waves that double the cell, at q = (1/2, 0, 0), is 43 cm⁻¹, moving the atoms mostly along b, with 65% of its kinetic energy on Tm, 14% on Se and 12% on O. A mode can be low because its atoms are heavy, so these shares needn't show which atom is held most loosely.", "At 600 K its phonons are strongly damped. Heat then also shifts their frequencies, which is left out, and can change the value by a third or more.", "A separate calculation of its harmonic spectrum, by frozen waves, found no imaginary mode at its own wavevectors."]}, "run_times": {"this_property": ["Drawing of randomly displaced supercells: 3 s on 4 vCPUs (Intel Xeon).", "Our DFT code, r²SCAN single point, 74 runs: from 9 s (72 atoms, 4 k-points) to 46 s (120 atoms, 2×2×2 k-mesh) on 16 vCPUs (AMD EPYC), summing to 24 min.", "Our DFT code, r²SCAN DFPT permittivity and Born charges with their ground state (24 atoms, 36 k-points): 2.6 min on 16 vCPUs (AMD EPYC).", "phono3py and FourPhonon, phonon Boltzmann transport with three-phonon scattering and randomly sampled four-phonon processes, after a fit of force constants to given forces (24 atoms, 245 three-phonon q-points): 7.0 min on 16 vCPUs (AMD EPYC).", "Together these used 9.0 vCPU-hours."]}}